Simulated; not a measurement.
{"formula": "La3Te4Br", "space_group": "Pnma", "property": "band gap", "method": {"name": "HSE06, without phonons or spin–orbit coupling, but for the values that name the coupling", "program": "dft", "known_error": "In our tests on 27 semiconductors to which it gave under 1 eV, HSE06 missed the measured gap by 0.2 eV on average."}, "notes": ["The change that spin–orbit coupling makes to the gap is from HSE06 made self-consistent with it.", "The gap with the coupling is the one to compare with measurement.", "In our tests on 16 gaps under 4 eV, HSE06 with the coupling was 0.2 eV narrower than measured on average, and it can be 1 eV narrower in an ionic crystal.", "The remaining notes are on the crystal's structure and ground state.", "The ground state's band edges weren't searched for again with spin–orbit coupling, so its gap with that may be too wide. The ground state's two gaps alone don't show whether spin–orbit coupling has inverted the bands."], "caution": "Some of these results are doubtful; see the notes after them.", "values": {"band_gap_eV": 0.48, "gap_type": "direct", "valence_top_at": "Γ", "conduction_bottom_at": "Γ", "least_direct_gap_eV": 0.48, "band_gap_with_spin_orbit_eV": 0.28, "least_direct_gap_with_spin_orbit_eV": 0.28}, "structure": {"cell": {"a": 16.434, "b": 4.393, "c": 14.335}, "sites": [["La", "4c", 0.1194, 0.25, 0.2506], ["La", "4c", 0.1323, 0.25, 0.5745], ["La", "4c", 0.3742, 0.25, 0.4104], ["Te", "4c", 0.2172, 0.25, 0.0485], ["Te", "4c", 0.2322, 0.25, 0.7777], ["Te", "4c", 0.4275, 0.25, 0.919], ["Te", "4c", 0.476, 0.25, 0.6131], ["Br", "4c", 0.4323, 0.25, 0.203]], "relaxed_in": "r²SCAN+rVV10", "starting_structure": "a calculated one from the Materials Project"}, "ground_state": {"method": "r²SCAN+rVV10", "program": "dft", "energy_above_hull_meV_per_atom": 0, "band_gap_eV": 0.24, "band_gap_with_spin_orbit_eV": 0.08, "magnetic_order": "none"}, "notes_on_the_results": {"notes": ["In so narrow a gap the coupling may have inverted the bands, which this calculation doesn't check."]}, "run_times": {"this_property": ["HSE06 single point with band energies, 4 runs (32 atoms): from 56 s (10 k-points, bands at 2 k-points) to 91 s (6 k-points, bands at 3 k-points) on 32 vCPUs, summing to 4.7 min.", "HSE06+SOC single point (32 atoms, 10 k-points): 6.7 min on 32 vCPUs (Intel Xeon).", "HSE06+SOC single point with band energies, 2 runs (32 atoms, 10 k-points, bands at 5 k-points): 37 to 79 min each on 8 vCPUs (Intel Xeon).", "Together these used 21 vCPU-hours."]}}